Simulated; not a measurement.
{"subject": "Segregation of Ru to the coincidence interface of Mo(001) with TiN(001)", "series": ["Guests at the coincidence interface of Mo(001) with TiN(001), in which the guest changes", "Ru at the interfaces of Mo (bcc), in which the other material or the faces that meet changes"], "method": "Plane-wave PAW r²SCAN, at a cutoff of 510 eV, with no spin–orbit coupling, zero-point energy or entropy. The periodic cell has 146 sites and one guest for every 0.79 nm² of the interface, 8.9 Å from its images. Its size is fixed, and its second interface, whose atoms are held, is 15.0 Å away across the Mo. The learned potential PET-MAD proposed forms at the interface from 28 starts. r²SCAN relaxed 7 of those forms, mostly the likeliest to be lowest. The perfect crystal, in a cell of 128 sites, was searched likewise. The starts had the guest both on sites and in holes, and an atom that it replaces goes to the perfect crystal. The interface has more symmetry than the whole cell, so some of the forms that were relaxed may be near copies. Only the lowest of any that match is listed. A guest beside a vacancy wasn't tried, and a large one may lie lower there. Nor was it tried on the sites of the TiN or inside that, where it may lie lower. Relaxations ran to 0.015 eV/Å, looser than the program's default, on 5 k-points with a Gaussian smearing of 0.25 eV. Each energy is a single point on 33 k-points, at a smearing of 0.15 eV, with a search for lower electronic states, extrapolated to no smearing. In those the program solves a few k-points and interpolates to the rest, which isn't its default, and the search's trials take a coarser mesh. The other cells' meshes are about as dense. The other methods are such single points on r²SCAN's lowest structures, scaled to their own volume of Mo: PBEsol (480 eV, lengths × 0.9932) and RPBE (480 eV, lengths × 1.008). Neighbours are an element's atoms up to 1.25 times as far as its nearest. A segregation energy is a form's energy less that of the guest's lowest form in the perfect crystal, so a negative one means that the interface binds it. Whether the guest would dissolve or precipitate isn't tested.", "known_errors": "In our tests on 6 cases at interfaces, twice the area moved the lowest segregation energy by 0.04 eV on average (8% of the mean size, and at most 0.11 eV), and the change in the work of separation by 0.07 eV on average (8% of the mean size, and at most 0.18 eV). Harder searches on other potentials found a form over 0.05 eV lower, in the bulk or at the interface, in none of 20 random cases, and on the faces in 4 of 20. None of those tests had a compound wire or SiO2. ", "lab_check": "Too few measurements could be compared to pass or fail our segregation energies at interfaces. Against the only one, a loosely measured enthalpy at Al's interface with Al₂O₃, r²SCAN bound the guest too weakly, by 57% of the measured size.", "clean_interface": {"method": "r²SCAN", "surface_cells_of_wire_and_partner": [8, 9], "angle_between_their_shortest_lattice_vectors_deg": 45.0, "wire_strain_percent": 0, "partner_principal_strains_percent": [-0.7, -0.7], "wire_thickness_A": 15.0, "partner_thickness_A": 8.7, "wire_atoms_in_a_full_layer": 8, "wire_atoms_added_at_the_interface": 2, "wires_outer_layers": [{"atoms": 10, "spacing_from_the_partners_first_layer_A": 2.23}], "pairs_across_the_interface": {"Mo-N": {"shortest_A": 2.03, "within_2.7_A": {"pairs_per_nm2": 11.3, "mean_A": 2.19}}, "Mo-Ti": {"shortest_A": 2.56, "within_3.77_A": {"pairs_per_nm2": 46.6, "mean_A": 3.04}}}, "work_of_separation_J_m2": 2.38, "parted_face": "The faces keep the interface's own arrangement or number of atoms, so they aren't both perfect.", "work_of_adhesion_against_a_perfect_face_J_m2": 2.26, "work_of_parting_one_layer_within_the_wire_J_m2": 4.89, "found_by": "learned potentials' searches over translations and the number of the wire's atoms, with the lowest forms relaxed in r²SCAN. The orientation and termination were chosen, and the interface was kept sharp."}, "in_the_perfect_crystal": [{"form": "in place of Mo", "r²SCAN": {"site_without_the_guest": {"neighbours": "14 Mo at a mean 2.91 Å", "Voronoi_volume_A3": 15.6}, "guest_to_neighbours_A": {"Mo": [2.74, 2.74, 2.74, 2.74, 2.74, 2.74, 2.74, 2.74, 3.12, 3.12, 3.12, 3.12, 3.12, 3.12]}, "guest_Voronoi_volume_A3": 15.7, "largest_move_of_the_host_A": 0.03, "guest_Bader_charge_e": -0.86, "guest_Hirshfeld_moment_muB": 0.0}, "PBEsol": {"guest_Hirshfeld_moment_muB": 0.0}, "RPBE": {"guest_Hirshfeld_moment_muB": 0.0}}], "at_the_interface": [{"form": "in place of Mo, 1.8 Å from the plane", "r²SCAN": {"site_without_the_guest": {"neighbours": "1 Ti at a mean 2.56 Å, 9 Mo at a mean 2.73 Å and 4 N at a mean 3.54 Å", "Voronoi_volume_A3": 15.3}, "guest_to_neighbours_A": {"Ti": [2.39], "Mo": [2.63, 2.63, 2.63, 2.63, 2.8, 2.81, 2.81, 2.82, 2.82]}, "guest_Voronoi_volume_A3": 14.9, "largest_move_of_the_host_A": 0.08, "guest_Bader_charge_e": -1.08, "guest_Hirshfeld_moment_muB": 0.0, "segregation_energy_eV": -2.03}, "PBEsol": {"guest_Hirshfeld_moment_muB": 0.0}, "RPBE": {"guest_Hirshfeld_moment_muB": 0.0}}, {"form": "in place of Mo, 3.1 Å from the plane", "r²SCAN": {"site_without_the_guest": {"neighbours": "11 Mo at a mean 2.83 Å", "Voronoi_volume_A3": 15.9}, "guest_to_neighbours_A": {"Mo": [2.48, 2.59, 2.66, 2.66, 2.81, 2.83, 2.85, 2.85, 3.03]}, "guest_Voronoi_volume_A3": 15.8, "largest_move_of_the_host_A": 0.07, "guest_Bader_charge_e": -0.84, "guest_Hirshfeld_moment_muB": 0.0, "segregation_energy_eV": -1.09}}, {"form": "in place of Mo, 0.8 Å from the plane (the tightest site)", "r²SCAN": {"site_without_the_guest": {"neighbours": "1 N at a mean 2.04 Å and 4 Mo at a mean 2.58 Å", "Voronoi_volume_A3": 15.1}, "guest_to_neighbours_A": {"N": [2.03], "Mo": [2.48, 2.55, 2.65, 2.65]}, "guest_Voronoi_volume_A3": 15.0, "largest_move_of_the_host_A": 0.08, "guest_Bader_charge_e": -0.74, "guest_Hirshfeld_moment_muB": 0.0, "segregation_energy_eV": -0.83}}, {"form": "in place of Mo, 1.3 Å from the plane (the roomiest site)", "r²SCAN": {"site_without_the_guest": {"neighbours": "1 N at a mean 2.35 Å, 9 Mo at a mean 3.00 Å and 4 Ti at a mean 3.19 Å", "Voronoi_volume_A3": 17.7}, "guest_to_neighbours_A": {"N": [2.18], "Mo": [2.78, 2.78, 2.79, 2.79, 3.18, 3.18, 3.19, 3.19]}, "guest_Voronoi_volume_A3": 17.4, "largest_move_of_the_host_A": 0.07, "guest_Bader_charge_e": -0.36, "guest_Hirshfeld_moment_muB": 0.55, "segregation_energy_eV": 0.07}}], "lowest_form": {"segregation_energy_eV": {"r²SCAN": -2.03, "PBEsol": -1.84, "RPBE": -1.82}, "agreement": "The methods agree on the sign. In r²SCAN, PBEsol and RPBE the interface binds the guest. They span 0.21 eV, or 10% of the largest."}, "cohesion": {"method": "The cell is parted between its two materials by 13 Å of vacuum, with a dipole correction, and relaxed. The change in the work of separation is the guest's energy on the faces less that in its lowest form at the interface (Rice and Wang's measure), so a positive one strengthens it and a negative one embrittles it. This is ideal brittle parting, with no plasticity, and it matters only as far as the guest gathers there. r²SCAN relaxed 4 of the potential's forms on the faces. Some places that would also draw an added Mo atom out of the perfect crystal aren't counted for an added guest. The two materials stay joined at the cell's second interface.", "lab_check": "This sort missed its lab check, of the sign of a guest's effect on adhesion. With the guest in the lowest form that counted on either face, r²SCAN (in some cases r²SCAN+rVV10) had the right sign in 12 of 13 cases where it lowers a measured adhesion, and in 6 of 11 where it raises one (3 of 11 before we found values on oxides' faces unsound, and stopped counting them). With the guest kept on the wire's face those were 9 of 13 and 9 of 11. Most of the measurements are loose, and a bare face can be far more reactive than a real one.", "with_the_guest_on_the_face_of_the_wire": {"form": "in place of Mo, 1.6 Å beneath the outermost plane of the face of Mo, though open to the vacuum", "r²SCAN": {"site_without_the_guest": {"neighbours": "6 Mo at a mean 2.75 Å"}, "guest_to_neighbours_A": {"Mo": [2.54, 2.54, 2.62, 2.62, 2.9, 3.14]}, "largest_move_of_the_host_A": 0.1, "guest_Bader_charge_e": -0.79, "guest_Hirshfeld_moment_muB": 0.0, "change_in_work_function_eV": 0.05, "segregation_energy_eV": -1.05}, "PBEsol": {"guest_Hirshfeld_moment_muB": 0.0}, "RPBE": {"guest_Hirshfeld_moment_muB": 0.0}, "change_in_work_of_separation_eV_per_guest": {"r²SCAN": 0.99, "PBEsol": 0.86, "RPBE": 0.82}, "at_this_coverage": {"r²SCAN": {"J_m2": 0.2, "percent_of_the_clean_work": 8.4}}, "agreement": "The methods agree on the sign. In r²SCAN, PBEsol and RPBE it raises the work of separation of the interface. They span 0.17 eV, or 17% of the largest."}, "with_the_guest_on_the_face_of_the_other_material": {"form": "added, 1.7 Å beyond the outermost plane of the face of TiN", "r²SCAN": {"guest_to_neighbours_A": {"N": [1.93], "Ti": [2.34, 2.74, 2.82]}, "largest_move_of_the_host_A": 0.22, "guest_Bader_charge_e": -0.47, "guest_Hirshfeld_moment_muB": 0.0, "change_in_work_function_eV": 0.15, "segregation_energy_eV": 2.33}, "PBEsol": {"guest_Hirshfeld_moment_muB": 0.0}, "RPBE": {"guest_Hirshfeld_moment_muB": 0.0}, "change_in_work_of_separation_eV_per_guest": {"r²SCAN": 4.36, "PBEsol": 4.54, "RPBE": 4.09}, "at_this_coverage": {"r²SCAN": {"J_m2": 0.88, "percent_of_the_clean_work": 37.0}}, "agreement": "The methods agree on the sign. In r²SCAN, PBEsol and RPBE it raises the work of this parting, which isn't the easiest. They span 0.45 eV, or 10% of the largest."}}, "structure": {"about": "The lowest form at the interface, relaxed in r²SCAN, in Å, from the guest outwards. The interface is normal to z.", "cell": [[6.301, 6.301, 0.0], [-6.301, 6.301, 0.0], [-0.391, -0.391, 23.641]], "atoms": "Ru 0.00 0.00 0.00; Ti 0.00 0.00 2.39; Mo 1.65 1.65 -1.21; Mo -1.65 -1.65 -1.20; Mo -1.66 1.65 -1.21; Mo 1.65 -1.66 -1.21; Mo -0.01 -0.01 -2.80; Mo 2.76 0.00 0.54; Mo 0.00 2.76 0.53; Mo 0.00 -2.77 0.54; Mo -2.77 0.00 0.53; N -2.11 0.00 2.72; N 0.00 -2.11 2.72; N 2.10 0.00 2.73; N 0.00 2.11 2.73; Ti -2.04 -2.04 2.91; Ti 2.04 2.04 2.92; Ti 2.04 -2.04 2.92; Ti -2.05 2.04 2.92; Mo 0.00 3.10 -2.80; Mo 3.10 0.00 -2.80; Mo 0.00 -3.11 -2.80; Mo -3.11 0.00 -2.80; Mo 2.23 -4.07 0.91; Mo 4.07 -2.23 0.91; Mo -4.08 -2.23 0.90; Mo -2.24 -4.08 0.90; Mo 1.57 1.57 -4.37; Mo -1.58 1.57 -4.38; Mo 1.57 -1.58 -4.38; Mo -1.58 -1.58 -4.38; N 0.00 0.00 4.95; Ti 4.25 0.00 2.88; Ti 0.00 4.26 2.88; Ti 0.00 -4.26 2.88; Ti -4.26 0.00 2.88; Mo 1.45 4.84 -1.35; Mo -1.46 4.84 -1.34; Mo 4.84 1.45 -1.35; Mo -4.85 1.45 -1.35; Mo 3.15 3.15 -2.80; Mo -3.15 3.14 -2.80; Ti 0.00 -2.07 4.95; Ti -2.07 0.00 4.95; Ti 2.07 0.00 4.98; Ti 0.00 2.07 4.98; N -2.10 -4.20 2.93; N -4.20 -2.10 2.93; N 2.10 -4.20 2.93; N 4.20 -2.10 2.94; N -2.11 -2.10 4.95; N 2.10 2.10 4.98; N 2.10 -2.10 4.98; N -2.10 2.11 4.98; Mo -0.01 0.00 -5.94; Mo -6.30 -0.01 0.47; N 0.00 -4.19 4.98; N -4.19 0.00 4.98; N 4.19 0.00 5.00; N 0.00 4.19 5.00; Mo 4.71 -1.59 -4.40; Mo 4.71 1.58 -4.41; Mo 1.58 4.71 -4.41; Mo 1.58 -4.72 -4.41; Mo 3.14 0.00 -5.95; Mo 0.00 3.14 -5.95; Mo -3.15 0.00 -5.95; Mo 0.00 -3.14 -5.96; Ti -2.10 -4.21 4.95; Ti -4.21 -2.10 4.95; Ti 2.09 -4.21 4.97; Ti 4.21 -2.09 4.97; N -0.01 -6.31 2.80; Mo 6.30 0.00 -2.89; Ti -0.01 -0.01 7.11; N 0.00 -2.10 7.09; N -2.10 0.01 7.09; N 2.10 0.00 7.09; N 0.00 2.10 7.09; Mo 3.15 3.15 -5.95; Mo 3.14 -3.16 -5.95; Ti 2.11 2.12 7.09; Ti -2.11 -2.11 7.09; Ti 2.12 -2.10 7.11; Ti -2.10 2.13 7.11; Mo 1.57 1.57 -7.55; Mo 1.56 -1.58 -7.56; Mo -1.58 1.57 -7.56; Mo -1.58 -1.58 -7.57; Ti 0.00 -6.30 5.03; Ti -0.02 -4.18 7.11; Ti -4.18 -0.02 7.11; Ti 4.20 -0.02 7.16; Ti -0.02 4.20 7.16; N 2.10 -4.20 7.09; N -2.10 -4.21 7.12; N -4.22 -2.10 7.12; N 4.20 -2.09 7.14; Mo 6.30 0.00 -5.97; Mo 4.72 -1.58 -7.51; Mo 4.72 1.58 -7.56; Mo 1.58 4.72 -7.56; Mo 1.57 -4.73 -7.56; Mo -0.01 -0.01 -9.11; N -0.02 -0.01 9.27; Ti 2.04 0.05 9.16; Ti 0.05 2.05 9.16; Ti 0.02 -2.09 9.18; Ti -2.09 0.02 9.18; N 0.00 -6.30 7.10; N -2.09 -2.09 9.06; Mo 3.13 0.01 -9.09; Mo 0.00 3.13 -9.09; Mo -3.14 0.00 -9.11; Mo -0.01 -3.14 -9.11; N 2.13 2.13 9.25; N 2.12 -2.12 9.27; N -2.13 2.12 9.27; Mo 3.13 -3.17 -9.10; Mo 3.15 3.16 -9.11; N -0.02 -4.16 9.26; N -4.17 -0.01 9.26; N 4.19 -0.03 9.38; N -0.03 4.19 9.38; Ti 2.06 -4.24 9.17; Ti 4.21 -2.09 9.27; Ti -2.10 -4.25 9.26; Ti -4.25 -2.09 9.26; Mo 1.56 1.57 -10.73; Mo 1.55 -1.57 -10.74; Mo -1.58 1.56 -10.74; Mo -1.58 -1.58 -10.78; Ti 0.07 -6.23 9.14; Mo 6.31 0.01 -9.10; Mo -0.34 -0.33 11.42; Mo 4.72 -1.58 -10.55; Mo 4.72 1.60 -10.70; Mo 1.59 4.73 -10.70; Mo 1.57 -4.73 -10.74; Mo 2.98 -0.49 11.47; Mo -0.50 2.99 11.47; Mo -0.35 -3.65 11.41; Mo -3.65 -0.35 11.41; Mo 2.65 2.66 11.41; Mo 2.92 -3.38 11.42; Mo 5.72 -0.57 11.50"}, "run_times": ["relaxations with the learned potential PET-MAD, which propose the guest's sites, 3 runs (128 to 146 atoms): 114 to 178 s each on 16 vCPUs (AMD EPYC).", "r²SCAN relaxation, 13 runs (128 to 146 atoms): 151 to 616 s each on 8 vCPUs (AMD EPYC, Intel Xeon).", "r²SCAN single point, with a search for lower electronic states, in the DFT code, 3 runs (128 to 146 atoms): 35 to 78 s each on one H200.", "r²SCAN single point, with a search for lower electronic states, in the DFT code, 11 runs (128 to 147 atoms): 690 to 2,985 s each on 16 vCPUs (AMD EPYC, Intel Xeon).", "PBEsol stresses of the perfect crystal, for its lattice, in the DFT code (1 atoms): 5 s on 16 vCPUs (AMD EPYC).", "PBEsol single point, with a search for lower electronic states, in the DFT code, 3 runs (128 to 146 atoms): 269 to 363 s each on 16 vCPUs (AMD EPYC).", "RPBE stresses of the perfect crystal, for its lattice, in the DFT code (1 atoms): 4 s on 16 vCPUs (AMD EPYC).", "RPBE single point, with a search for lower electronic states, in the DFT code, 3 runs (128 to 146 atoms): 164 to 814 s each on 16 vCPUs (AMD EPYC, Intel Xeon).", "PBEsol single point, with a search for lower electronic states, in the DFT code, 4 runs (146 to 147 atoms): 28 to 38 s each on one H100.", "RPBE single point, with a search for lower electronic states, in the DFT code, 2 runs (146 atoms): 24 to 34 s each on one H200.", "r²SCAN relaxation (146 atoms): 21 s on one H200.", "r²SCAN relaxation, 5 runs (146 to 147 atoms): 381 to 1,143 s each on 16 vCPUs (AMD EPYC, Intel Xeon).", "RPBE single point, with a search for lower electronic states, in the DFT code, 2 runs (146 to 147 atoms): 40 to 41 s each on one H100."]}